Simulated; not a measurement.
{"formula": "C12H4Br4O2", "space_group": "P2_1/c", "property": "relaxed structure and formation energy", "method": {"name": "r²SCAN+rVV10", "program": "dft", "known_error": "On molecular and organic crystals with hydrogen in our tests, none with a Hubbard U, it put 14 formation energies 0.1 eV per atom below their measured enthalpies, and made volumes 5% too small, on average. Its competing phases and elements may have used any of our builds. Put on one zero, their energies agreed within 0.13 meV per atom in nine of ten, but about one magnetic run in fifty ended in another state."}, "notes": ["The hull is built from a list of measured and predicted phases of these elements, in the same method. Most of those were relaxed by a learned potential and then loosely by DFT, which in a few left the potential's cell as it was.", "The cohesive energy is relative to free atoms, and not to free molecules.", "An organic compound can lie far above the hull and still keep, since its bonds change only over high barriers.", "The groups are judged by their atoms' distances, and leave out bonds to metals.", "A label such as C1 counts that element's sites, in the structure's order.", "The formation energy is relative to graphite, H₂ molecules, O₂ molecules and solid Br₂.", "Our list of phases has no other structure of this formula, so none was compared."], "caution": "Some of these results are doubtful; see the notes after them.", "values": {"formation_energy_eV_per_atom": -0.001, "energy_above_hull_meV_per_atom": 312, "cohesive_energy_eV_per_atom": 5.16, "band_gap_eV": 1.04, "gap_is_direct": false, "least_direct_gap_eV": 1.18, "density_g_per_cm3": 2.65, "volume_Å3_per_atom": 14.23, "magnetic_order": "none", "covalent_groups_of_non_metals_per_formula_unit": {"C12H4Br4O2": 1}, "dimensions_of_bonding": 0, "is_polar": false, "nearest_neighbours_Å": {"C–H": 1.08, "C–O": 1.22, "C–C": 1.35, "C–Br": 1.88}, "neighbours": {"C1 and C4": "1 H at 1.08 Å and 2 C at 1.35 to 1.44 Å (C–C–C 121°)", "C2": "3 C (1 at 1.41, 1 at 1.43 and 1 at 1.44 Å)", "C3 and C6": "2 C at 1.35 to 1.47 Å (123° apart) and 1 Br at 1.88 Å", "C5": "1 O at 1.22 Å and 2 C at 1.47 Å", "H1 and H2": "1 C at 1.08 Å", "O": "1 C at 1.22 Å", "Br1 and Br2": "1 C at 1.88 Å"}, "lowest_mixture_of_other_formulas": [{"formula": "C", "share_of_atoms": 0.53}, {"formula": "(H3O)Br", "space_group": "R3m", "share_of_atoms": 0.303, "formation_energy_eV_per_atom": -0.827, "structure_is_from": "the Materials Project"}, {"formula": "Br2", "share_of_atoms": 0.121}, {"formula": "CO2", "space_group": "Pa-3", "share_of_atoms": 0.045, "formation_energy_eV_per_atom": -1.384, "structure_is_from": "the Materials Project"}], "energy_above_that_mixture_meV_per_atom": 312}, "measured": ["Measured at 100 K: a = 4.856 Å, b = 10.721 Å, c = 12.649 Å and β = 103.52° (Journal of Organic Chemistry, 2022; COD 4039004). The relaxed volume is 2.2% smaller. In the measured cell, the relaxed fractional coordinates put every atom but H within 0.07 Å of its measured place, and every H within 0.16 Å. A measured place of H is often rough, above all where it was found with X-rays, which hardly see H and put it too near the atom that it is bonded to.", "Measured: volume 14.55 Å³/atom (100 K, diffraction)."], "structure": {"cell": {"a": 4.842, "b": 10.615, "c": 12.567, "beta": 104.23}, "sites": [["C", "4e", 0.0252, 0.0338, 0.3545], ["C", "4e", 0.0571, 0.5417, 0.0436], ["C", "4e", 0.0717, 0.618, 0.2268], ["C", "4e", 0.2556, 0.6385, 0.0325], ["C", "4e", 0.2688, 0.7207, 0.2189], ["C", "4e", 0.3548, 0.7216, 0.1147], ["H", "4e", 0.1685, 0.5394, 0.8414], ["H", "4e", 0.3222, 0.6492, 0.957], ["O", "4e", 0.3532, 0.7015, 0.7916], ["Br", "4e", 0.056, 0.1113, 0.1436], ["Br", "4e", 0.3947, 0.1486, 0.9015]], "relaxed_in": "r²SCAN+rVV10", "before_relaxation": {"source": "a measured one from the Crystallography Open Database", "space_group": "P2_1/c", "cell": {"a": 4.856, "b": 10.721, "c": 12.649, "beta": 103.52}, "sites": [["C", "4e", 0.0265, 0.0319, 0.3545], ["C", "4e", 0.056, 0.5411, 0.0423], ["C", "4e", 0.0703, 0.615, 0.2263], ["C", "4e", 0.2544, 0.6385, 0.0325], ["C", "4e", 0.2664, 0.7178, 0.2178], ["C", "4e", 0.3519, 0.7197, 0.1131], ["H", "4e", 0.1472, 0.5318, 0.8439], ["H", "4e", 0.3159, 0.6451, 0.9684], ["O", "4e", 0.3482, 0.7064, 0.7893], ["Br", "4e", 0.0558, 0.1075, 0.1442], ["Br", "4e", 0.3987, 0.1511, 0.9029]]}}, "notes_on_the_results": {"notes": ["DFT reaches this structure both by itself and after a learned potential has taken the relaxation's first steps. No distortion of lower symmetry was looked for, except any that an order of spins or orbitals brings, so the crystal may be unstable against one.", "The strongest bonds, judged by their lengths, form separate C₁₂H₄O₂Br₄ groups, and the shortest contact between those is H–O at 2.10 Å. Between atoms other than H it is C–O at 3.16 Å.", "No moments survive from a start with parallel spins.", "The band gap is indirect, from a point near k = (0.5, 0.44, 0) to Γ. The least direct gap lies at a point near k = (0.5, 0.35, 0). Here k is in the reciprocal axes of the conventional cell.", "In our tests on crystals of molecules, so narrow a gap in r²SCAN+rVV10 was typically 25 to 40% narrower than HSE06's, which may itself be too narrow."]}, "run_times": {"relaxation_and_ground_state": ["The learned potential PET-MAD, first guess at the structure, which DFT may not use (44 atoms): 20 s on 4 vCPUs (Intel Xeon).", "r²SCAN+rVV10 single point, 2 runs (44 atoms, 20 k-points, spin-polarised): 14 to 15 s each on 16 vCPUs (AMD EPYC).", "r²SCAN+rVV10 relaxation, 4 runs (44 atoms): from 9 s (20 k-points, 2 steps) to 29 s (20 k-points, 12 steps) on 16 vCPUs, summing to 73 s.", "r²SCAN+rVV10 single point with band energies, 3 runs (44 atoms, 20 k-points): from 10 s (bands at 10 k-points) to 25 s (bands at 69 k-points) on 16 vCPUs (AMD EPYC), summing to 52 s.", "Together these used 42 vCPU-minutes."]}}